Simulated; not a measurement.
{"formula": "CaYAgTe2Se", "space_group": "Cmcm", "property": "electric field gradients and quadrupole couplings", "method": {"name": "r²SCAN+rVV10", "program": "dft", "known_error": "In our tests on 74 crystals, 83 quadrupole couplings of various elements lay typically 10% from the measured ones, and within 25% four times in five, though small ones can be far off."}, "notes": ["The gradients are for atoms at rest. Vzz is the tensor's principal value of largest size. A coupling is the size of eQVzz/h, for the isotope's tabulated quadrupole moment Q (Stone, IAEA, INDC(NDS)-0833, 2021).", "Spin–orbit coupling is left out, which can move the gradients at and beside Te. In our tests it moved some heavy elements' by next to nothing, and Bi's in Bi₂Se₃ by over half.", "The remaining notes are on the crystal's structure and ground state.", "r²SCAN+rVV10 puts Cu's and Ag's filled d levels too high, so such a compound's gap is typically 0.6 to 1.1 eV too narrow, and can close.", "With spin–orbit coupling a gap in r²SCAN+rVV10 is usually too narrow, so it needn't be nearer the real one than the gap without."], "caution": "Some of these results are doubtful; see the notes after them.", "values": {"sites": {"Ag": {"Vzz_1e21_V_per_m2": 1.49, "asymmetry": 0.37}, "Ca": {"Vzz_1e21_V_per_m2": -1.0, "asymmetry": 0.35, "Vzz_axis": "along a", "isotope": "43Ca", "quadrupole_coupling_size_MHz": 0.984, "highest_NQR_line_MHz": 0.208}, "Y": {"Vzz_1e21_V_per_m2": 1.91, "asymmetry": 0.85}, "Te": {"Vzz_1e21_V_per_m2": 14.1, "asymmetry": 0.02}, "Se": {"Vzz_1e21_V_per_m2": -8.39, "asymmetry": 0.52}}}, "structure": {"cell": {"a": 4.286, "b": 14.223, "c": 10.714}, "sites": [["Ag", "4c", 0, 0.4799, 0.25], ["Ca", "4c", 0, 0.7391, 0.25], ["Y", "4a", 0, 0, 0], ["Te", "8f", 0, 0.3504, 0.0591], ["Se", "4c", 0, 0.0901, 0.25]], "relaxed_in": "r²SCAN+rVV10", "starting_structure": "a calculated one from the Open Quantum Materials Database"}, "ground_state": {"method": "r²SCAN+rVV10", "program": "dft", "energy_above_hull_meV_per_atom": 60, "magnetic_order": "none"}, "notes_on_the_results": {"notes": ["Where the asymmetry is near 1, Vzz's sign and axis say little."]}, "run_times": {"this_property": ["r²SCAN+rVV10 single point with electric field gradients (12 atoms, 144 k-points): 27 s on 4 vCPUs (AMD EPYC)."]}}